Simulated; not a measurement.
{"formula": "Sr3Mg4Sn4", "space_group": "Immm", "property": "relaxed structure and formation energy", "method": {"name": "r²SCAN", "program": "dft", "known_error": "On alloys and other crystals with few anions or none in our tests, it missed measured formation enthalpies by 0.05 eV per atom and volumes by 1.5% on average. Its competing phases and elements may have used one too. Put on one zero, their energies agreed within 0.13 meV per atom in nine of ten, but about one magnetic run in fifty ended in another state."}, "notes": ["A learned potential took the relaxation's first steps, and DFT finished it. No distortion of lower symmetry was looked for, except any that an order of spins or orbitals brings, so the crystal may be unstable against one.", "The values with spin–orbit coupling rest on a further run, with no atom moved. All the others leave it out.", "The hull is built from a list of measured and predicted phases of these elements, in the same method. Most of those were relaxed by a learned potential and then loosely by DFT, which in a few left the potential's cell as it was.", "The states at the Fermi level are averaged over about 0.1 eV.", "A label such as Sr1 counts that element's sites, in the structure's order.", "Our list of phases has no other structure of this formula, so none was compared.", "r²SCAN puts grey tin, the reference for Sn, about 0.1 eV per atom too far below white tin, the metal (against the real difference in Mehl et al., arXiv:2010.07168). So a metal's formation energy can be about 0.1 eV too high for each Sn atom, as our fit to measured intermetallics also finds, with a wide scatter. That changes its energy above the hull only where elemental Sn is a competing phase."], "values": {"formation_energy_eV_per_atom": -0.601, "energy_above_hull_meV_per_atom": 0, "cohesive_energy_eV_per_atom": 2.9, "band_gap_eV": 0.0, "states_at_fermi_level_per_eV_per_atom": 0.13, "unenhanced_sommerfeld_coefficient_mJ_per_K2_per_mol_of_atoms": 0.31, "density_g_per_cm3": 4.44, "volume_Å3_per_atom": 28.39, "magnetic_order": "none", "formation_energy_with_spin_orbit_eV_per_atom": -0.603, "band_gap_with_spin_orbit_eV": 0.0, "states_at_fermi_level_with_spin_orbit_per_eV_per_atom": 0.13, "dimensions_of_bonding": 3, "is_polar": false, "nearest_neighbours_Å": {"Mg–Sn": 2.92, "Sr–Sn": 3.46}, "neighbours": {"Sr1": "6 Sn (4 at 3.46 and 2 at 3.54 Å) and 8 Mg at 4.02 Å", "Sr2": "6 Sn (4 at 3.46 and 2 at 3.61 Å), 6 Mg (4 at 3.52 and 2 at 3.73 Å) and 1 Sr at 3.86 Å [2 more Sn at 4.23 Å]", "Mg": "4 Sn (1 at 2.92, 1 at 2.97 and 2 at 3.00 Å), 1 Mg at 3.10 Å and 5 Sr (2 at 3.52, 1 at 3.73 and 2 at 4.02 Å) [2 more Mg at 3.63 Å]", "Sn1": "2 Mg at 2.92 Å, 1 Sn at 2.96 Å and 6 Sr at 3.46 Å", "Sn2": "6 Mg (2 at 2.97 and 4 at 3.00 Å) and 3 Sr (1 at 3.54 and 2 at 3.61 Å) [2 more Sr at 4.23 Å]"}, "lowest_mixture_of_other_formulas": [{"formula": "SrMgSn", "space_group": "Pnma", "share_of_atoms": 0.545, "formation_energy_eV_per_atom": -0.667, "structure_is_from": "the Materials Project"}, {"formula": "SrMg2Sn2", "space_group": "I4/mmm", "share_of_atoms": 0.455, "formation_energy_eV_per_atom": -0.506, "structure_is_from": "OQMD"}], "energy_above_that_mixture_meV_per_atom": -7}, "structure": {"cell": {"a": 4.917, "b": 7.83, "c": 16.22}, "sites": [["Sr", "2a", 0, 0, 0], ["Sr", "4j", 0.5, 0, 0.381], ["Mg", "8l", 0, 0.3023, 0.3284], ["Sn", "4h", 0, 0.1888, 0.5], ["Sn", "4i", 0, 0, 0.2182]], "relaxed_in": "r²SCAN", "before_relaxation": {"source": "a calculated one from the Alexandria database", "space_group": "Immm", "cell": {"a": 4.951, "b": 7.823, "c": 16.298}, "sites": [["Sr", "2a", 0, 0, 0], ["Sr", "4j", 0.5, 0, 0.3799], ["Mg", "8l", 0, 0.303, 0.3285], ["Sn", "4h", 0, 0.1902, 0.5], ["Sn", "4i", 0, 0, 0.2176]]}}, "notes_on_the_results": {"notes": ["The formation energy is relative to fcc Sr (ferromagnetic in r²SCAN, unlike the real metal; the moments lower it by about 8 meV per atom), hcp Mg and grey Sn.", "The relaxed crystal is itself among the listed phases, one from Alexandria.", "No moments survive from a start with parallel spins.", "It has no gap, as the valence and conduction bands overlap, by at least 0.41 eV.", "With spin–orbit coupling it has no gap, as the valence and conduction bands overlap by at least 0.44 eV. Without it there is none, as they overlap by at least 0.41 eV. The two overlaps come from different k-points, so a change in them needn't all be the coupling's."]}, "run_times": {"relaxation_and_ground_state": ["The learned potential PET-MAD, first guess at the structure, which DFT may not use (11 atoms): 14 s on 4 vCPUs (AMD EPYC).", "r²SCAN single point, 3 runs (11 atoms): from 11 s (120 k-points, light settings) to 20 s (120 k-points, spin-polarised, light settings) on 4 vCPUs (AMD EPYC), summing to 46 s.", "r²SCAN single point (11 atoms, 320 k-points): 10 s on 16 vCPUs (AMD EPYC).", "r²SCAN relaxation (11 atoms, 135 k-points, 5 steps): 11 s on 16 vCPUs (AMD EPYC).", "r²SCAN single point with band energies, 2 runs (11 atoms, 135 k-points): 16 s (bands at 136 k-points) and 25 s (bands at 480 k-points) on 16 vCPUs (AMD EPYC).", "r²SCAN single point with band energies, 2 runs (11 atoms, 135 k-points, bands at 30 k-points): 18 to 21 s each on 4 vCPUs (AMD EPYC).", "r²SCAN single point with density of states (11 atoms, 72 k-points, 576-point k-mesh for the density of states): 12 s on 16 vCPUs (AMD EPYC).", "r²SCAN+SOC single point with density of states (11 atoms, 72 k-points, 576-point k-mesh for the density of states): 34 s on 16 vCPUs (AMD EPYC).", "r²SCAN+SOC single point with band energies (11 atoms, 72 k-points, bands at 13 k-points): 20 s on 16 vCPUs (AMD EPYC).", "Together these used 41 vCPU-minutes."]}}